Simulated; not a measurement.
{"formula": "Be2PN3", "space_group": "Cmc2_1", "property": "spontaneous polarisation and its reversal", "method": {"name": "r²SCAN, by the Berry phase along a path from a relaxed non-polar structure, at 0 K", "program": "The DFT code, with our own scripts for that structure, the path, the branch and the barrier", "known_error": "No measurement tests this route's polarisation, but those of 22 ferroelectric phases were typically 28% from the measured ones in our tests."}, "notes": ["The polarisation by this route is the change from the reference, a non-polar structure halfway to the reversed crystal, on the one branch that the Berry phase follows over 10 points of a path from there to the crystal, which are interpolated and not relaxed. It is the charge that this route carries, and one that moves other atoms, or turns whole molecules, can give another size or the opposite sign.", "The reference was relaxed with its symmetry held, and is given with its own axes, origin and order of sites.", "The shifts of the crystal's sites run from the reference to the crystal, and are measured from the mean of the N atoms.", "The ideal field comes from the path's steepest slope of the energy against the polarisation, with the whole crystal turning over at once. Real crystals switch at far lower fields, by moving the walls between domains, if they don't break down first.", "References were sought only in the crystal's primitive cell. An antipolar order that needs a larger cell wasn't tried, and could lie far lower, even below the crystal.", "The remaining notes are on the crystal's structure and ground state.", "The gap in r²SCAN is typically 20 to 30% too narrow, by our tests."], "caution": "Some of these results are doubtful; see the notes after them.", "values": {"spontaneous_polarisation_μC_per_cm2": null, "switching_barrier_upper_bound_meV_per_atom": 303, "polar_well_depth_upper_bound_meV_per_atom": 203, "ideal_switching_field_upper_bound_MV_per_cm": 104, "polarisation_by_this_route_μC_per_cm2": 165, "its_components_along_the_axes_μC_per_cm2": {"c": 165}, "quanta_between_branches_μC_per_cm2": {"c": 78.0}, "shifts_along_the_polarisation_Å": {"Be": 0.59, "P": 0.51, "N1": -0.07, "N2": 0.04}, "reference_band_gap_eV": 4.2, "reference_energy_above_the_crystal_meV_per_atom": 203, "reference_structure": {"space_group": "Cmcm", "cell": {"a": 8.37, "b": 4.831, "c": 6.211}, "sites": [["Be", "8g", 0.167, 0.1675, 0.25], ["P", "4c", 0, 0.6687, 0.25], ["N", "4c", 0, 0.3438, 0.25], ["N", "8g", 0.1621, 0.8298, 0.25]]}}, "structure": {"cell": {"a": 8.428, "b": 4.873, "c": 4.564}, "sites": [["Be", "8b", 0.1714, 0.1613, 0], ["P", "4a", 0, 0.3236, 0.484], ["N", "4a", 0, 0.3509, 0.8554], ["N", "8b", 0.16, 0.1733, 0.3794]], "relaxed_in": "r²SCAN", "starting_structure": "a calculated one, made by putting other elements into a structure from the Materials Project or the Crystallography Open Database and relaxing it with the learned potential PET-OMat"}, "ground_state": {"method": "r²SCAN", "program": "dft", "energy_above_hull_meV_per_atom": 0, "magnetic_order": "none"}, "notes_on_the_results": {"notes": ["The polarisation is given as this route's and not as the crystal's, since the route breaks covalent bonds of N and P, and so doesn't show that a field could reverse the crystal.", "The path has a hump, 46% of the way from the crystal to the reference. It may be far smaller or absent on a better path, and another route could be easier. Without the hump, the barrier would be the reference's own height.", "The path has a gap at every point that was calculated.", "Another reference, in space group I4/mmm, lies 926 meV per atom above the crystal. Its unrelaxed path's barrier is 926 meV per atom. It gives the same polarisation.", "Each possible reference was also relaxed in a learned potential, PET-OMat, and where that ended far from DFT's, DFT relaxed the potential's structure too. No value here is the potential's."]}, "run_times": {"this_property": ["r²SCAN relaxation, 5 runs (12 atoms): from 9 s (72 k-points, 2 steps) to 92 s (90 k-points, 24 steps) on 4 vCPUs (Intel Xeon), summing to 3.2 min.", "r²SCAN single point, 2 runs: 7 s (6 atoms, 1,125 k-points) and 9 s (12 atoms, 480 k-points) on 4 vCPUs (Intel Xeon).", "The learned potential PET-OMat, relaxation of the possible references (12 atoms, 2 references): 15 s on 4 vCPUs (AMD EPYC).", "r²SCAN single point with band energies, 4 runs: from 2 s (6 atoms, 243 k-points, bands at 14 k-points) to 10 s (12 atoms, 72 k-points, bands at 106 k-points) on 4 vCPUs (Intel Xeon), summing to 23 s.", "r²SCAN single point with Berry-phase polarisation, 12 runs (12 atoms, 150 k-points): 9 to 16 s each on 4 vCPUs (Intel Xeon), summing to 2.6 min.", "r²SCAN single point with Berry-phase polarisation, 7 runs (12 atoms, 11×11×11 k-mesh): 8 to 43 s each on 16 vCPUs, summing to 2.1 min.", "Together these used 60 vCPU-minutes."]}}